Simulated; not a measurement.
{"material": "amorphous Ge₂₅As₁₅Te₆₀", "nominal_atomic_percent": {"As": 15.0, "Ge": 25.0, "Te": 60.0}, "how_its_cells_were_made": "A learned potential (a NEP) cooled 6 melts of about 100 atoms (starting temperature 1200 K) at 0.7 K/ps, under 0.3 GPa, and another, PET-MAD, annealed them. VASP, in r²SCAN+rVV10 without spin, then relaxed each glass's atoms and volume at 0 K. The melts were cooled under a load, which was chosen to bring six trial glasses near their measured densities. So fast a quench leaves more disorder than a real glass has, and the composition may really crystallise or unmix.", "cell": "Number 1 of 6. One cell's values scatter about the glass's.", "atoms_in_the_cell": {"As": 14, "Ge": 24, "Te": 58}, "structure": {"method": "A learned potential's quench, last relaxed in r²SCAN+rVV10 by our DFT code.", "cubic_cell_side_angstrom": 14.748, "positions_angstrom": {"As": [[6.64, 7.47, 9.1], [8.55, 6.78, 5.3], [0.76, 8.33, 11.21], [7.64, 11.29, 9.22], [5.01, 6.84, 4.86], [5.57, 9.1, 3.93], [8.99, 9.66, 12.57], [2.01, 10.13, 4.29], [7.64, 7.93, 3.21], [13.26, 12.44, 3.33], [6.97, 13.86, 12.42], [3.58, 12.34, 14.39], [10.31, 7.69, 11.81], [12.87, 11.15, 5.41]], "Ge": [[9.28, 3.83, 11.71], [12.34, 2.03, 9.5], [2.71, 9.86, 6.66], [13.76, 13.43, 12.12], [4.56, 2.27, 5.11], [6.01, 5.8, 10.81], [2.0, 4.45, 2.33], [11.04, 10.83, 13.29], [12.65, 4.71, 14.61], [11.75, 6.58, 7.18], [7.95, 12.99, 1.22], [9.01, 7.57, 9.69], [8.06, 0.53, 4.61], [8.99, 5.97, 12.9], [14.74, 12.34, 6.53], [5.07, 2.33, 11.26], [3.13, 0.92, 1.68], [14.18, 1.21, 0.41], [0.74, 7.0, 0.12], [2.72, 5.07, 7.0], [9.75, 13.48, 4.91], [0.91, 0.52, 9.11], [10.12, 7.98, 1.67], [11.4, 11.54, 1.95]], "Te": [[6.14, 2.24, 13.73], [11.86, 14.58, 3.76], [3.23, 0.44, 7.98], [4.38, 13.38, 1.96], [8.73, 0.3, 8.36], [12.85, 8.39, 8.66], [1.73, 12.68, 4.6], [3.22, 7.79, 11.75], [14.29, 9.18, 4.47], [11.91, 2.31, 0.87], [12.22, 9.4, 0.5], [0.71, 1.12, 2.71], [8.99, 4.5, 3.96], [3.14, 6.06, 0.47], [9.66, 9.75, 8.45], [6.0, 9.6, 10.48], [5.81, 11.61, 13.2], [10.88, 7.9, 5.09], [6.49, 6.4, 13.3], [11.81, 4.24, 4.11], [12.03, 0.53, 11.8], [3.71, 9.81, 0.42], [10.56, 13.11, 14.72], [14.42, 13.39, 14.67], [8.27, 0.88, 2.06], [6.25, 5.87, 2.45], [3.86, 7.64, 7.41], [0.93, 9.64, 0.23], [5.44, 14.56, 10.41], [9.61, 5.52, 8.21], [8.94, 12.72, 11.05], [14.22, 6.47, 12.62], [4.57, 2.98, 2.55], [9.1, 11.4, 3.37], [7.21, 3.57, 9.99], [10.01, 5.48, 0.49], [11.76, 4.17, 11.09], [2.98, 1.19, 13.82], [0.18, 2.95, 9.56], [1.38, 13.71, 11.13], [9.0, 2.22, 6.37], [5.34, 4.07, 6.78], [0.42, 6.9, 9.01], [10.41, 13.03, 7.38], [13.81, 14.59, 7.41], [8.2, 9.22, 0.28], [2.08, 1.77, 5.79], [8.86, 1.81, 13.24], [6.72, 9.98, 6.12], [12.86, 11.04, 11.42], [5.64, 14.62, 5.31], [3.47, 5.12, 10.82], [13.94, 5.97, 1.98], [4.66, 11.6, 6.96], [1.03, 10.88, 8.39], [2.45, 6.2, 4.43], [13.07, 4.39, 6.59], [0.75, 2.78, 13.57]]}}, "density": {"method": "The volume that VASP's r²SCAN+rVV10 gave after the learned potential's quench.", "known_error": "It was about 4% under the measured density in 32 chalcogenide glasses and films.", "g_per_cm3": 5.28}, "thermal_conductivity": {"method": "Calculated by the harmonic theory of Allen and Feldman, in r²SCAN+rVV10 without spin, by our plane-wave PAW DFT code. That relaxed the cell's atoms again at its volume, to 0.003 eV/Å, and found its force constants by perturbation theory, at 300 eV and Γ. They were interpolated to 4×4×4 wavevectors, with the long-ranged forces of the Born charges. A mode's diffusivity sums its couplings to the others by the heat flux, and we gave that sum's delta function a Gaussian's standard deviation of 0.31 meV, which is four spacings of the lower half of the modes. The modes have Bose–Einstein statistics, and the structure is frozen at every temperature. Anharmonicity, the long free paths of sound waves, any electrons' heat and a film's interfaces are left out.", "known_error": "It usually reads low, and it failed its check on changes. For about 35 chalcogenide glasses and films at room temperature, it gave a median of about 0.75 of the measured value, and 0.6 to 1.15 for eight in ten. Most bulk selenides read about 0.7, as did Ge₂Sb₂Te₅, the best-measured film, while one laboratory's films and two Te-rich glasses mostly read high. It followed the changes among bulk Ge–Ga–Se glasses, but among like tellurides it did worse than assuming none. Other temperatures are unchecked, and many such glasses soften or crystallise below 600 K.", "at_300_k_w_per_m_k": 0.133, "along_x_y_and_z_at_300_k_w_per_m_k": [0.132, 0.133, 0.133], "by_temperature_w_per_m_k": {"100 K": 0.125, "150 K": 0.13, "200 K": 0.131, "250 K": 0.132, "300 K": 0.133, "400 K": 0.133, "500 K": 0.134, "600 K": 0.134}}, "dielectric_response": {"method": "Perturbation theory in r²SCAN+rVV10 by our DFT code, on one shifted k-point, with the ions' part from the harmonic modes at Γ. One soft mode can dominate that part in a cell.", "known_error": "These weren't checked against measurements, and defect levels in a quenched cell's gap can inflate them. In 99 chalcogenide cells the electronic constant was a median 6% above that of a method in VASP, and the static one 9%. In this cell, the program warned that the k-points may be too few for this response.", "electronic_dielectric_constant": 15.5, "static_dielectric_constant": 23.2, "mean_born_charges_e": {"As": 0.63, "Ge": 2.03, "Te": -0.99}}, "run_times": ["r²SCAN+rVV10 relaxation, perturbation theory with a field and Allen–Feldman sums in our DFT code (96 atoms): 1,244 s on 16 vCPUs (AMD EPYC)."]}